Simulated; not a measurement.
{"formula": "Li4V5O10", "space_group": "P1", "property": "relaxed structure and formation energy", "method": {"name": "r²SCAN+U (U = 1 eV on V)", "program": "dft", "known_error": "On oxides and halides with a U in our tests, it missed measured formation enthalpies by 0.03 eV per atom and volumes by 1% on average. Its competing phases and elements may have used any of our builds. Put on one zero, their energies agreed within 0.13 meV per atom in nine of ten, but about one magnetic run in fifty ended in another state."}, "notes": ["A learned potential took the relaxation's first steps, and DFT finished it. No distortion of lower symmetry was looked for, except any that an order of spins or orbitals brings, so the crystal may be unstable against one.", "The hull is built from a list of measured and predicted phases of these elements, in the same method. Most of those were relaxed by a learned potential and then loosely by DFT, which in a few left the potential's cell as it was.", "The energies of the metals with a U, and of O₂, F₂ and Cl₂, each have a shift that is fitted to measured formation enthalpies.", "A label such as Li1 counts that element's sites, in the structure's order.", "The formation energy is relative to bcc Li, V's fitted energy and O₂'s fitted energy.", "Our list of phases has no other structure of this formula, so none was compared.", "The relaxed crystal is itself among the listed phases, one from the Materials Project.", "Its gap is called direct or indirect in the zone of the magnetic cell, which is twice as large as the crystal's primitive cell and folds its bands.", "In our tests on oxides, the gap in r²SCAN with a U missed measured ones by 0.5 eV on average, and was about as often too wide as too narrow.", "r²SCAN+U can choose the wrong magnetic order, or give one to a crystal that really has none."], "caution": "Some of these results are doubtful; see the notes after them.", "structure": {"cell": {"a": 5.048, "b": 5.13, "c": 7.659, "alpha": 71.52, "beta": 72.23, "gamma": 80.99}, "sites": [["Li", "1a", 0, 0, 0], ["Li", "1a", 0.0053, 0.8392, 0.3788], ["Li", "1a", 0.004, 0.3774, 0.2066], ["Li", "1a", 0.4873, 0.1007, 0.2969], ["V", "1a", 0.0141, 0.6133, 0.778], ["V", "1a", 0.4982, 0.7006, 0.1024], ["V", "1a", 0.5157, 0.93, 0.6728], ["V", "1a", 0.5106, 0.3003, 0.8929], ["V", "1a", 0.5313, 0.5101, 0.4718], ["O", "1a", 0.2726, 0.8227, 0.5453], ["O", "1a", 0.2721, 0.6655, 0.9225], ["O", "1a", 0.2854, 0.4843, 0.3057], ["O", "1a", 0.2881, 0.0534, 0.1213], ["O", "1a", 0.2911, 0.2832, 0.7269], ["O", "1a", 0.7243, 0.1615, 0.4412], ["O", "1a", 0.73, 0.9336, 0.8546], ["O", "1a", 0.7464, 0.5717, 0.6473], ["O", "1a", 0.7449, 0.7457, 0.2405], ["O", "1a", 0.7637, 0.3881, 0.0189]], "relaxed_in": "r²SCAN+U (U = 1 eV on V)", "before_relaxation": {"source": "a calculated one from the Materials Project", "space_group": "P1", "cell": {"a": 5.153, "b": 5.244, "c": 7.84, "alpha": 71.13, "beta": 71.89, "gamma": 80.47}, "sites": [["Li", "1a", 0, 0, 0], ["Li", "1a", 0.0025, 0.8318, 0.376], ["Li", "1a", 0.0078, 0.3788, 0.2029], ["Li", "1a", 0.4877, 0.1055, 0.2878], ["V", "1a", 0.0113, 0.6142, 0.7728], ["V", "1a", 0.5007, 0.7075, 0.0937], ["V", "1a", 0.5023, 0.9296, 0.6666], ["V", "1a", 0.5148, 0.3033, 0.8846], ["V", "1a", 0.5295, 0.5101, 0.4669], ["O", "1a", 0.2692, 0.8225, 0.539], ["O", "1a", 0.2715, 0.663, 0.9169], ["O", "1a", 0.2854, 0.4895, 0.2985], ["O", "1a", 0.2899, 0.0549, 0.1137], ["O", "1a", 0.2905, 0.2853, 0.7233], ["O", "1a", 0.7181, 0.1617, 0.4351], ["O", "1a", 0.7246, 0.9313, 0.8468], ["O", "1a", 0.7432, 0.578, 0.6396], ["O", "1a", 0.7443, 0.7476, 0.2306], ["O", "1a", 0.7594, 0.3905, 0.0122]]}}, "values": {"formation_energy_eV_per_atom": -2.452, "energy_above_hull_meV_per_atom": 42, "band_gap_eV": 0.92, "gap_is_direct": false, "least_direct_gap_eV": 0.95, "density_g_per_cm3": 4.11, "volume_Å3_per_atom": 9.41, "magnetic_order": "antiferromagnetic", "kind_of_order_is_decided_in_this_method": true, "net_moment_μB_per_formula_unit": 0.0, "dimensions_of_bonding": 3, "is_polar": true, "nearest_neighbours_Å": {"V–O": 1.75, "Li–O": 1.97}, "neighbours": {"Li1, Li2 and Li3": "6 O at 2.02 to 2.35 Å [LiO₆ octahedron, uneven bonds, angles 79 to 106°]", "Li4": "6 O at 1.97 to 2.34 Å [LiO₆ octahedron, uneven bonds, angles 79 to 105°]", "V1, V3, V4 and V5": "6 O at 1.89 to 2.11 Å [VO₆ octahedron, uneven bonds, angles 81 to 101°]", "V2": "6 O at 1.75 to 2.10 Å [VO₆ octahedron, uneven bonds, angles 82 to 98°]", "O1": "3 V (1 at 1.96, 1 at 2.01 and 1 at 2.02 Å) and 2 Li at 2.08 and 2.10 Å", "O2": "4 V (1 at 2.04, 2 at 2.10 and 1 at 2.11 Å) and 2 Li at 2.14 and 2.35 Å", "O3": "2 V at 1.75 and 2.07 Å and 3 Li (1 at 2.02, 1 at 2.08 and 1 at 2.23 Å)", "O4 and O9": "2 V at 1.91 to 1.97 Å and 4 Li at 2.00 to 2.16 Å", "O5, O7 and O8": "4 V at 1.95 to 2.11 Å and 1 Li at 2.13 to 2.35 Å", "O6": "2 V at 1.89 and 1.94 Å and 3 Li (1 at 1.97, 1 at 2.03 and 1 at 2.08 Å)", "O10": "3 V (1 at 1.99, 1 at 2.01 and 1 at 2.06 Å) and 3 Li (1 at 2.13, 1 at 2.18 and 1 at 2.34 Å)"}, "shortest_distances_of_other_pairs_Å": {"Li–Li": 2.66, "V–V": 2.73, "Li–V": 2.77}, "lowest_mixture_of_other_formulas": [{"formula": "LiVO2", "space_group": "R-3m", "share_of_atoms": 0.526, "formation_energy_eV_per_atom": -2.481, "structure_is_from": "the Materials Project"}, {"formula": "V2O3", "space_group": "C2/c", "share_of_atoms": 0.263, "formation_energy_eV_per_atom": -2.517, "structure_is_from": "the Materials Project"}, {"formula": "Li3VO4", "space_group": "Pmn2_1", "share_of_atoms": 0.21, "formation_energy_eV_per_atom": -2.5, "structure_is_from": "the Materials Project"}], "energy_above_that_mixture_meV_per_atom": 42}, "notes_on_the_results": {"notes": ["Through its 6 O, each Li shares edges with 4 to 6 Li and 5 to 7 V, and corners with 1 to 3 Li (Li–O–Li 166 to 176°) and 2 to 5 V. Through its 6 O, each V shares edges with 3 to 7 Li and 5 to 7 V, and corners with 2 to 4 Li and 1 to 4 V (V–O–V 169 to 173°).", "Occupations of the d shells' natural orbitals, out of 1 for each spin, with U = 1 eV on V: V1, majority 0.98 × 2, 0.28, 0.20, 0.17 and minority 0.23, 0.19, 0.12, 0.08 × 2; V2, majority 0.98, 0.39, 0.35, 0.26, 0.24 and minority 0.31, 0.26, 0.19, 0.16, 0.11; V3, majority 0.97, 0.96, 0.28, 0.22, 0.19 and minority 0.23, 0.20, 0.13, 0.09, 0.08; V4, majority 0.98, 0.96, 0.29, 0.21, 0.17 and minority 0.24, 0.20, 0.13, 0.09, 0.08. Other sites are left out.", "The electrons with a U may settle in several states, and this is the lowest that a search found in this cell."]}, "run_times": {"relaxation_and_ground_state": ["The learned potential PET-OMat, first guess at the structure, which DFT may not use (19 atoms): 12 s on 4 vCPUs (Intel Xeon).", "r²SCAN+U single point, 28 runs: from 22 s (19 atoms, 75 k-points, spin-polarised, light settings) to 6.0 min (19 atoms, 320 k-points, spin-polarised) on 4 vCPUs, summing to 30 min.", "r²SCAN+U single point, 26 runs (spin-polarised): from 10 s (19 atoms, 75 k-points, light settings) to 2.5 min (38 atoms, 192 k-points) on 16 vCPUs, summing to 21 min.", "r²SCAN+U single point, 5 runs (spin-polarised): from 4 s (38 atoms, 40 k-points, light settings) to 5 s (19 atoms, 216 k-points) on one H100 GPU, summing to 21 s.", "r²SCAN+U search for the lowest filling of the orbitals, 2 runs (spin-polarised, light settings): 44 s (38 atoms, 8 k-points) and 6.8 min (19 atoms, 18 k-points) on 4 vCPUs (Intel Xeon).", "r²SCAN+U relaxation, 3 runs (spin-polarised): from 8 s (19 atoms, 120 k-points, 11 steps) to 12 s (38 atoms, 60 k-points, 10 steps) on one H100 GPU, summing to 31 s.", "r²SCAN+U relaxation, 7 runs (spin-polarised): from 74 s (19 atoms, 120 k-points, 7 steps) to 2.5 min (38 atoms, 64 k-points, 9 steps) on 16 vCPUs (AMD EPYC), summing to 12 min.", "r²SCAN+U single point with band energies (38 atoms, 192 k-points, bands at 250 k-points, spin-polarised): 10 s on one H100 GPU.", "r²SCAN+U single point with band energies (38 atoms, 192 k-points, bands at 76 k-points, spin-polarised): 2.2 min on 16 vCPUs (AMD EPYC).", "Together these used 12 vCPU-hours and 63 s of an H100."]}}